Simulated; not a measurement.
{"formula": "HgSe", "space_group": "P3_221", "property": "point defect", "of": {"defect": "As on Se's site"}, "method": {"name": "HSE06 supercell at one k-point, with the atoms held where r²SCAN+rVV10 left them after a search in PBEsol, and corrected for its size", "program": "VASP 6.6.1, with our DFT code for the band gap and the permittivities, and pydefect 0.10.1 for the correction", "known_error": "Only two deep acceptors' levels were checked, which were 0.06 and 0.13 eV deeper than measured."}, "notes": ["Charges from +3 to −1 were calculated, in a supercell of 54 atoms whose images lie 12.3 Å apart. There, at one mean-value k-point, away from Γ, VASP relaxed 17 defect structures with PBEsol, and then, with r²SCAN+rVV10, the best at each charge that the defect held. A relaxation stops, often at its first step in the second functional, once it is predicted to gain under 4 meV more in the first or 8 meV in the second, and that gain is counted. One that runs out of steps may have up to 50 meV left. The size correction (after Kumagai and Oba) uses a static permittivity of 20 to 29 by axis.", "Only the nearest neighbours are listed, so longer bonds may be left out.", "The remaining notes are on the crystal's structure and ground state.", "Without spin–orbit coupling, a narrow gap in r²SCAN+rVV10 of a compound of Sb, Te, Hg or Tl can be too wide as well as too narrow."], "caution": "Some of these results are doubtful; see the notes after them.", "structure": {"cell": {"a": 4.299, "c": 9.793}, "sites": [["Hg", "3a", 0.3041, 0, "2/3"], ["Se", "3b", 0.4857, 0, "1/6"]], "relaxed_in": "r²SCAN+rVV10", "starting_structure": "a calculated one from the Materials Project"}, "values": {"host_band_gap_eV": 1.42, "stable_charges": [1, -1], "transition_levels": [{"charges": "+1/-1", "above_valence_band_eV": 0.62, "below_conduction_band_eV": 0.8}]}, "ground_state": {"method": "r²SCAN+rVV10", "program": "our DFT code", "energy_above_hull_meV_per_atom": 0, "magnetic_order": "none"}, "notes_on_the_results": {"notes": ["VASP then ran HSE06 on five of the defect's structures and on the perfect cell, with the atoms held. Those are the states that were stable in r²SCAN or might become so, and the hybrid hasn't tested any other charge. The valence-band top is the perfect cell's highest level, moved by r²SCAN's step from its k-point to the true top, and the gap of 1.4 eV is HSE06's by our DFT code. These values leave out spin–orbit coupling, which narrows the ground state's gap by 0.02 eV.", "As the Fermi level rises through the gap, the defect's charge goes from +1 to −1. (+1/−1) lies 0.62 eV above the valence-band top and 0.80 eV below the conduction-band bottom. It takes more than one electron at once (negative U), and there the charge 0 lies 0.21 eV higher.", "Counting from the valence-band top, the study from r²SCAN+rVV10's energies, in the same gap, has (+1/−1) at 0.48 eV.", "At a charge of −1, it has 4 Hg at 2.51 to 2.83 Å, where Se had 2 Hg at 2.52 Å. At a charge of +1, it has 1 Se at 2.47 Å and 2 Hg at 2.51 to 2.57 Å, where Se had 2 Hg at 2.52 Å, and lies 0.6 Å off the site, and one Hg atom has moved 0.9 Å off its site.", "At a charge of −1 at least one starting structure didn't settle, or rearranged the whole cell, and is left out."]}, "run_times": {"this_property": ["Our DFT code, r²SCAN single point, 2 runs (6 atoms): 6 s (81 k-points) and 8 s (243 k-points) on 4 vCPUs.", "Our DFT code, r²SCAN single point with band energies, 5 runs (6 atoms): from 3 s (81 k-points, bands at 19 k-points) to 16 s (81 k-points, bands at 69 k-points) on 4 vCPUs, summing to 39 s.", "Our DFT code, HSE06 single point with band energies (6 atoms, 144 k-points, bands at 2 k-points): 47 s on 16 vCPUs (AMD EPYC).", "Our DFT code, r²SCAN DFPT Γ-point phonons, permittivity and Born charges with their ground state (6 atoms, 196 k-points, further k-points of its own for the field's response): 79 s on 4 vCPUs (AMD EPYC 9R45).", "pydefect, finite-size charge corrections, 22 runs: 2 to 3 s each on 4 vCPUs, summing to 46 s.", "Its runs, timed or not, include those on the perfect crystal, and the semilocal search for the defect's structures."]}}